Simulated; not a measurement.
{"formula": "KHC4O4Cl2", "space_group": "P1", "property": "orbital make-up of the electronic states", "method": {"name": "r²SCAN, with Löwdin's projections of the states", "program": "our DFT code", "known_error": "In our tests on 61 crystals, our DFT code and VASP agreed within 0.05 eV on a centre and 1 point on a share nine times in ten, but another choice of orbitals often changes a share by 10 to 60% of itself, and typically moves a centre by 0.1 eV, or by 0.3 for an early metal's d and 0.7 for a metal's p."}, "notes": ["Our DFT code projects the states on free atoms' orbitals, made orthogonal by Löwdin's method, and our own script averages over energy, so counts and shares are approximate.", "A shell's centre is the mean energy of the middle 80% of its filled states, over all its element's atoms, and its marks are the means around their 10% and 90% points. Its count includes its share of the bonds, so a formally empty shell has one too.", "Energies are from the valence-band top, and states are counted down to −12 eV, or −17 for K 3p. A shell may have gaps between its marks, so its centre is a mean and needn't be a level. Weight in a distant band can pull a mark far out, and the centre too.", "The shares of the highest filled and the lowest empty state are means over any states that are degenerate with them. Those within 0.3 eV can differ, since a flatter band nearby can outweigh that state.", "The rest of the states lies in shells that aren't named, such as most elements' outer s, or in no orbital, as between the atoms. Most metals' empty p shells aren't projected on, so their neighbours' counts and shares take in part of that weight.", "The remaining notes are on the crystal's structure and ground state.", "The gap in r²SCAN is typically 20 to 30% too narrow, by our tests."], "caution": "Some of these results are doubtful; see the notes after them.", "values": {"filled_shells": {"K 3p": {"electrons_per_atom": 6.0, "centre_eV": -11.54, "lower_mark_eV": -11.7, "upper_mark_eV": -11.3}, "H 1s": {"electrons_per_atom": 0.4, "centre_eV": -8.74, "lower_mark_eV": -11.2, "upper_mark_eV": -3.8}, "C 2p": {"electrons_per_atom": 2.1, "centre_eV": -5.64, "lower_mark_eV": -10.0, "upper_mark_eV": -1.0}, "O 2p": {"electrons_per_atom": 4.7, "centre_eV": -3.35, "lower_mark_eV": -7.7, "upper_mark_eV": -0.7}, "Cl 3p": {"electrons_per_atom": 5.0, "centre_eV": -3.09, "lower_mark_eV": -6.4, "upper_mark_eV": -0.8}}, "shares_within_0.3_eV_of_the_valence_band_top_percent": {"C 2p": 36, "Cl 3p": 33, "O 2p": 29, "the rest": 2}, "shares_within_0.3_eV_of_the_conduction_band_bottom_percent": {"C 2p": 67, "O 2p": 20, "Cl 3p": 7, "the rest": 6}, "shares_of_the_highest_filled_state_percent": {"C 2p": 37, "Cl 3p": 36, "O 2p": 26, "the rest": 1}, "shares_of_the_lowest_empty_state_percent": {"C 2p": 68, "O 2p": 20, "Cl 3p": 6, "the rest": 7}}, "structure": {"cell": {"a": 5.086, "b": 7.863, "c": 8.936, "alpha": 81.29, "beta": 84.57, "gamma": 89.57}, "sites": [["K", "1a", 0, 0, 0], ["K", "1a", 0.3991, 0.3066, 0.7583], ["H", "1a", 0.2245, 0.6564, 0.8742], ["H", "1a", 0.6985, 0.1508, 0.3627], ["C", "1a", 0.5009, 0.387, 0.1943], ["C", "1a", 0.5196, 0.7957, 0.7498], ["C", "1a", 0.5527, 0.2074, 0.1601], ["C", "1a", 0.6453, 0.5259, 0.1319], ["C", "1a", 0.756, 0.7854, 0.6394], ["C", "1a", 0.8463, 0.1087, 0.6036], ["C", "1a", 0.8855, 0.5167, 0.0202], ["C", "1a", 0.8986, 0.9252, 0.5756], ["O", "1a", 0.4034, 0.6479, 0.7989], ["O", "1a", 0.4471, 0.9336, 0.7876], ["O", "1a", 0.4712, 0.1573, 0.05], ["O", "1a", 0.6738, 0.1043, 0.2592], ["O", "1a", 0.7247, 0.2031, 0.5053], ["O", "1a", 0.9336, 0.1563, 0.7153], ["O", "1a", 0.9537, 0.3736, 0.9892], ["O", "1a", 0.9973, 0.6607, 0.9678], ["Cl", "1a", 0.1684, 0.9119, 0.4482], ["Cl", "1a", 0.2301, 0.3946, 0.3223], ["Cl", "1a", 0.5629, 0.7249, 0.1795], ["Cl", "1a", 0.8376, 0.5851, 0.5934]], "relaxed_in": "r²SCAN", "starting_structure": "a measured one from the Crystallography Open Database"}, "ground_state": {"method": "r²SCAN", "program": "our DFT code", "energy_above_hull_meV_per_atom": 246, "magnetic_order": "none"}, "notes_on_the_results": {"notes": ["What a shell has below the lowest energy that is counted, as in the 2s bands of N, O and F, is left out, so its count can be short. That limit may run through a band here, so the marks and centres of H 1s may depend on it.", "The highest energy at which K 3p holds most of the states is −11.38 eV, and the next band begins 0.10 eV above that."]}, "run_times": {"this_property": ["Our DFT code, r²SCAN single point with density of states (24 atoms, 60 k-points, 539-point k-mesh for the density of states): 75 s on 16 vCPUs (AMD EPYC)."]}}